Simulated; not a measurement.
{"formula": "Fe5Si3", "space_group": "Pbam", "property": "plasma frequency and Fermi velocity", "method": {"name": "r²SCAN", "program": "The DFT code and BoltzTraP2 26.3.1", "known_error": "In our tests on 28 metals, its plasma frequencies missed the measured ones by 13% in the median and were mostly too high, most of all in the magnets Fe and FeSn, at 1.7 and 2.6 times the measured."}, "notes": ["BoltzTraP2 interpolated the bands from 1216 irreducible k-points. The sums over the Fermi surface are at 300 K, without spin–orbit coupling. The plasma frequency is Drude's, unscreened. All electrons are taken to have one mean free path λ, which isn't calculated. Correlations that make electrons heavier are left out.", "These are the figures of the magnetic order that is given, and can change much with that order.", "The remaining notes are on the crystal's structure and ground state.", "r²SCAN puts the magnetic metals Cr, Fe and Co too low in energy beside many of their compounds, so one that has been made can seem unstable, most of all where that element is among its competing phases.", "r²SCAN can give a metal moments that are too large, or that the real one lacks, and can choose the wrong order."], "caution": "The crystal's structure or ground state is in some doubt; see the notes after the results.", "structure": {"cell": {"a": 4.903, "b": 9.655, "c": 3.798}, "sites": [["Fe", "2a", 0, 0, 0], ["Fe", "4g", 0.0752, 0.2498, 0], ["Fe", "4h", 0.1853, 0.6086, 0.5], ["Si", "2c", 0, 0.5, 0], ["Si", "4h", 0.1801, 0.862, 0.5]], "relaxed_in": "r²SCAN", "starting_structure": "a guess, made by putting other elements into another crystal's structure, and relaxing or resizing it with learned potentials"}, "values": {"plasma_frequency_eV": 1.87, "rms_fermi_velocity_1e5_m_per_s": 1.67, "resistivity_times_mean_free_path_1e-16_ohm_m2": 25.5, "lowest_plasma_frequency_eV": 1.47, "highest_plasma_frequency_eV": 2.44, "resistivity_times_mean_free_path_along_best_axis_1e-16_ohm_m2": 15.6, "resistivity_times_mean_free_path_along_worst_axis_1e-16_ohm_m2": 38.7}, "ground_state": {"method": "r²SCAN", "program": "dft", "energy_above_hull_meV_per_atom": 96, "magnetic_order": "antiferromagnetic", "kind_of_order_is_decided_in_this_method": false}, "notes_on_the_results": {"notes": ["The plasma frequency is 2.44 eV along a, 1.54 along c and 1.47 along b, with a root mean square of 1.87. On their own k-mesh, these sums have 0.54 states per eV and atom at the Fermi level.", "The resistivity times λ is 15.6 × 10⁻¹⁶ Ω m² along a, 36.0 along c and 38.7 along b, with a harmonic mean of 25.5.", "The remaining notes are on the crystal's structure and ground state.", "Another structure of this formula, a measured one (COD 9009219) in space group P6_3/mcm, lies 89 meV per atom below the crystal.", "The magnetic order is undecided, since the lowest states are too close to rank with confidence.", "In its magnetic order, a distortion strains the crystal by up to 1.8% and shifts atoms by up to 0.04 Å, which is averaged out in the structure that is given."]}, "run_times": {"this_property": ["r²SCAN single point with band energies, 15 runs (32 atoms, 256 k-points, spin-polarised): from 68 s (bands at 63 k-points) to 3.8 min (bands at 217 k-points) on 16 vCPUs, summing to 35 min.", "BoltzTraP2, band interpolation and Boltzmann transport, 4 runs (32 atoms): from 4 s (26 bands, 63 irreducible k-points) to 14 s (30 bands, 1,216 irreducible k-points) on 4 vCPUs (AMD EPYC), summing to 35 s.", "Together these used 9.3 vCPU-hours."]}}